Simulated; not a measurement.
{"material": "RhSb on ZnO(10-10)", "family": "contacts to zinc oxide and gallium oxide", "design": {"semiconductor": "ZnO", "face": "(10-10)", "contact": "RhSb"}, "name": "RhSb on ZnO(10-10)", "semiconductor": "ZnO", "semiconductor_face": "(10-10)", "contact": "RhSb", "contact_structure": "relaxed from COD 9009911", "contact_space_group": "Pnma", "spin": "none, so any magnetic order is left out", "terminating_element": null, "segregated_element": null, "method": "Periodic cells of alternating semiconductor and contact, each with two interfaces and its own orientation of the contact, which takes the strain. The learned potential PET-MAD chose each cell's endings and arrangement. Our DFT code then relaxed all but the semiconductor's middle in r²SCAN (PAW, 480 eV). A barrier joins r²SCAN's Fermi level to the bulk's HSE06 band edges through the electrostatic potential in that middle, with spin–orbit coupling in the valence edge. It and the interface energy are means of the cell's two interfaces. The interface energy is against the bulk semiconductor and the strained contact, whose strain energy is the learned potential's, at the chemical potentials given, which are in the middle of any range that is left free, and against the pure element for any added atoms. That with no reservoir has each cell at the potentials that favour it least, of those that the two crystals allow. A relaxation has settled once its forces are under 0.12 eV/Å and the next step promises under 0.03 eV, or once they are under 0.35 eV/Å and two steps have gained under 0.03 eV.", "check_against_measurements": {"summary": "This method failed its comparison with measurements on such contacts. Against published electron barriers of 28 contacts on ZnO and β-Ga₂O₃, it was 0.57 eV off (root mean square), and 0.28 eV too low on average. The difference between two contacts was 0.75 eV off, which is worse than the 0.25 eV of predicting none, as it makes barriers vary with the metal far more than measured ones do. Compounds and interface energies are unchecked. That comparison came before the search was made to favour stoichiometric faces, and a rerun of most of its cases was still worse than predicting none. The calculated gaps of ZnO and β-Ga₂O₃ are only 2.50 and 4.19 eV, against a measured 3.35 (as quoted in Allen's thesis, University of Canterbury, 2008) and 4.88 (as quoted by Mock et al., Physical Review B 96, 245205, 2017), so hole barriers are probably too low. So these values are this method's, and aren't known to be a real contact's.", "properties": {}}, "notes": ["with one cell, the barrier is that of the arrangement found, and another search could give a different one", "every interface is clean and at 0 K; the search lets the outer 3 to 4 Å of each crystal mix, which for a reactive metal can take up most or all of the contact, as that may be only 11 Å thick", "the search is short and can miss the lowest arrangement, and the barriers have no image lowering or band bending", "the k-mesh is shifted to leave out the zone's centre, so states at a band's very edge aren't sampled; a negative barrier means that the Fermi level lies in the band, and its size is rough", "VASP supplied the band edges' small steps from the k-mesh to the true extrema, and the spin–orbit shift", "in choosing the cells, any more or less O than a stoichiometric face has was priced at whichever end of the semiconductor's range of chemical potentials favours it least"], "caution": "Some of these results are doubtful; see the notes after them.", "electron_barrier_eV": 0.05, "hole_barrier_eV": 2.45, "hse06_band_gap_eV": 2.5, "interface_energy_J_per_m2": 1.61, "interface_energy_with_no_reservoir_J_per_m2": 1.61, "values_are": "means over the cells", "cells_without_a_result": 0, "barrier_standard_error_eV": 0.27, "barrier_standard_error_is": "from the 0.27 eV by which such a contact's cells usually scatter", "chemical_potentials_against_the_elements_eV": {"Zn": -1.64, "O": -1.64, "Rh": -0.52, "Sb": -0.52}, "cells": [{"contact_face": "(001)", "contact_strains_percent": [3.5, -6.4], "area_angstrom2": 67.7, "formula": "O64Rh24Sb24Zn64", "electron_barrier_eV": 0.05, "hole_barrier_eV": 2.45, "interface_energy_J_per_m2": 1.61, "rough_electron_barriers_at_the_semiconductors_upper_and_lower_faces_from_the_field_in_its_middle_eV": [0.15, -0.04], "k_mesh": [4, 2, 1], "largest_force_eV_per_angstrom": 0.088, "relaxation_settled": true, "thickest_mixed_layer_angstrom": 0.0, "contact_atoms": 48, "contact_atoms_over_3.6_angstrom_from_the_semiconductors": 34, "structure_from_the_learned_potential": {"lattice_angstrom": [[3.239, 5.226, 0.0], [-9.716, 5.226, 0.0], [4.045, -1.496, 36.304]], "species": ["Sb", "Sb", "Sb", "Sb", "Sb", "Sb", "Rh", "Rh", "Rh", "Rh", "Rh", "Rh", "Sb", "Sb", "Sb", "Zn", "O", "Zn", "O", "O", "O", "Zn", "Zn", "O", "O", "Zn", "Zn", "Zn", "Zn", "O", "O", "Zn", "O", "Zn", "O", "O", "O", "Zn", "Zn", "O", "O", "O", "O", "Zn", "Zn", "Zn", "Zn", "Zn", "O", "Zn", "O", "Zn", "O", "Zn", "O", "Zn", "O", "Zn", "O", "Zn", "O", "Zn", "O", "Zn", "O", "Zn", "O", "Zn", "O", "Zn", "O", "Zn", "O", "Zn", "O", "Zn", "O", "Zn", "O", "Zn", "O", "Zn", "O", "Zn", "O", "Zn", "O", "Zn", "O", "Zn", "O", "Zn", "O", "Zn", "O", "Zn", "O", "Zn", "O", "Zn", "O", "Zn", "O", "Zn", "O", "Zn", "O", "Zn", "O", "Zn", "O", "Zn", "Zn", "Zn", "Zn", "O", "O", "O", "O", "O", "Zn", "Zn", "O", "O", "O", "Zn", "Zn", "Zn", "O", "Zn", "Zn", "Zn", "O", "O", "O", "Zn", "O", "O", "O", "Zn", "O", "Zn", "Zn", "Sb", "Sb", "Sb", "Rh", "Rh", "Rh", "Rh", "Rh", "Rh", "Sb", "Sb", "Sb", "Sb", "Sb", "Sb", "Rh", "Rh", "Rh", "Rh", "Rh", "Rh", "Sb", "Sb", "Sb", "Sb", "Sb", "Sb", "Rh", "Rh", "Rh", "Rh", "Rh", "Rh"], "cartesian_positions_angstrom": [[-0.622, 0.421, -15.536], [-3.82, 2.196, -15.464], [-7.059, 3.944, -15.379], [-0.264, 4.406, -14.423], [-3.416, 6.22, -14.266], [-6.754, 7.851, -14.225], [0.354, 2.022, -13.833], [-2.951, 3.788, -13.654], [-5.884, 5.406, -13.605], [-4.466, 8.268, -12.984], [2.052, 4.774, -13.094], [-0.969, 6.335, -12.964], [-8.236, 5.529, -12.372], [-5.16, 3.329, -12.23], [-1.743, 2.031, -12.229], [-1.566, 5.232, -10.653], [-1.624, 3.129, -10.406], [1.583, 5.12, -10.304], [1.582, 3.232, -10.259], [-4.856, 3.466, -10.171], [-4.843, 8.337, -10.167], [-4.851, 5.45, -9.983], [-8.152, 5.038, -9.888], [-0.061, 5.83, -9.416], [-3.086, 5.85, -9.428], [0.032, 2.565, -9.37], [-3.232, 2.564, -9.351], [-6.559, 7.858, -9.374], [-3.217, 7.83, -9.279], [-0.102, 0.597, -9.255], [-6.522, 5.86, -9.208], [-0.017, 5.201, -7.529], [-3.23, 3.242, -7.527], [-3.173, 5.218, -7.493], [-0.026, 3.224, -7.503], [-6.488, 8.444, -7.453], [-3.212, 8.46, -7.432], [3.18, 5.19, -7.376], [-6.474, 5.21, -7.323], [-4.796, 5.844, -6.556], [-1.597, 5.858, -6.549], [1.554, 5.853, -6.529], [-8.129, 5.847, -6.514], [1.59, 2.61, -6.541], [-4.864, 7.832, -6.536], [-1.624, 2.602, -6.539], [-1.58, 7.832, -6.519], [-1.616, 5.23, -4.665], [-1.622, 3.249, -4.685], [1.611, 5.225, -4.653], [1.617, 3.245, -4.678], [-4.849, 5.234, -4.656], [-4.854, 3.255, -4.674], [-8.102, 5.219, -4.635], [-4.856, 8.467, -4.675], [-3.239, 2.62, -3.74], [0.0, 5.866, -3.74], [0.0, 2.62, -3.74], [0.0, 0.64, -3.74], [-3.239, 7.846, -3.74], [-3.239, 5.866, -3.74], [-6.478, 7.846, -3.74], [-6.478, 5.866, -3.74], [0.0, 5.233, -1.87], [0.0, 3.253, -1.87], [0.0, 0.008, -1.87], [-6.478, 8.479, -1.87], [-3.239, 5.233, -1.87], [-3.239, 3.253, -1.87], [-6.478, 5.233, -1.87], [-3.239, 8.479, -1.87], [-1.619, 2.62, -0.935], [1.619, 5.866, -0.935], [1.619, 2.62, -0.935], [-8.097, 5.866, -0.935], [-4.858, 2.62, -0.935], [-1.619, 5.866, -0.935], [-4.858, 7.846, -0.935], [-4.858, 5.866, -0.935], [1.619, 5.233, 0.935], [1.619, 3.253, 0.935], [-8.097, 5.233, 0.935], [-4.858, 8.479, 0.935], [-1.619, 5.233, 0.935], [-1.619, 3.253, 0.935], [-4.858, 5.233, 0.935], [-4.858, 3.253, 0.935], [0.0, 2.62, 1.87], [0.0, 0.64, 1.87], [-6.478, 7.846, 1.87], [-6.478, 5.866, 1.87], [-3.239, 2.62, 1.87], [0.0, 5.866, 1.87], [-3.239, 7.846, 1.87], [-3.239, 5.866, 1.87], [0.0, 0.008, 3.74], [-6.478, 8.479, 3.74], [-6.478, 5.233, 3.74], [-3.239, 8.479, 3.74], [0.0, 5.233, 3.74], [0.0, 3.253, 3.74], [-3.239, 5.233, 3.74], [-3.239, 3.253, 3.74], [1.618, 2.605, 4.642], [-8.098, 5.858, 4.67], [-4.85, 7.847, 4.657], [-4.854, 5.866, 4.663], [-1.628, 2.636, 4.672], [1.617, 5.88, 4.651], [-4.856, 2.623, 4.687], [-1.62, 5.863, 4.687], [1.59, 5.213, 6.482], [-4.823, 5.197, 6.5], [-1.63, 5.242, 6.549], [-8.093, 5.246, 6.543], [-4.791, 8.493, 6.525], [1.598, 3.235, 6.523], [-1.677, 3.259, 6.559], [-4.834, 3.22, 6.588], [-6.436, 5.892, 7.39], [-6.433, 7.87, 7.363], [-0.045, 2.599, 7.398], [-0.041, 0.626, 7.42], [0.01, 5.84, 7.487], [-3.249, 5.848, 7.514], [-3.231, 7.839, 7.534], [-3.24, 2.599, 7.575], [-6.325, 5.327, 9.24], [-6.483, 8.482, 9.225], [3.046, 5.257, 9.286], [0.109, 5.118, 9.294], [-3.271, 5.151, 9.332], [-0.05, 3.142, 9.315], [-3.141, 8.549, 9.374], [-3.239, 3.18, 9.513], [-8.076, 7.553, 9.92], [-8.109, 5.615, 10.0], [-1.577, 5.722, 10.157], [-4.807, 5.927, 10.288], [-4.856, 8.77, 10.358], [1.558, 5.844, 10.399], [-1.578, 2.563, 10.481], [-1.659, 7.878, 10.478], [-4.714, 6.602, 12.184], [-1.363, 5.27, 12.149], [1.889, 3.222, 12.273], [1.184, 5.661, 12.757], [-5.219, 9.038, 12.995], [-2.284, 7.482, 12.986], [-0.59, 3.169, 13.413], [-3.566, 4.845, 13.641], [-6.844, 6.628, 13.764], [0.292, 0.76, 14.09], [-3.061, 2.409, 14.198], [-6.2, 4.247, 14.38], [0.586, 4.687, 15.198], [-5.854, 8.222, 15.466], [-2.647, 6.432, 15.454], [-5.194, 5.772, 16.217], [1.134, 2.27, 16.077], [-1.974, 3.982, 16.105], [-3.579, 8.389, 16.91], [2.735, 4.911, 16.766], [-0.295, 6.578, 16.772], [-7.558, 5.595, 17.538], [-1.032, 2.093, 17.605], [-4.22, 3.782, 17.587], [-4.616, 6.78, 18.695], [1.81, 3.345, 18.607], [-1.367, 5.047, 18.623], [-5.342, 9.217, 19.34], [1.176, 5.76, 19.448], [-1.967, 7.461, 19.418], [-6.979, 6.61, 20.043], [-0.399, 3.14, 20.093], [-3.574, 4.867, 20.112]]}, "structure_relaxed_in_r2scan": {"lattice_angstrom": [[3.239, 5.226, 0.0], [-9.716, 5.226, 0.0], [3.993, -1.497, 36.32]], "species": ["Sb", "Sb", "Sb", "Sb", "Sb", "Sb", "Rh", "Rh", "Rh", "Rh", "Rh", "Rh", "Sb", "Sb", "Sb", "Zn", "O", "Zn", "O", "O", "O", "Zn", "Zn", "O", "O", "Zn", "Zn", "Zn", "Zn", "O", "O", "Zn", "O", "Zn", "O", "O", "O", "Zn", "Zn", "O", "O", "O", "O", "Zn", "Zn", "Zn", "Zn", "Zn", "O", "Zn", "O", "Zn", "O", "Zn", "O", "Zn", "O", "Zn", "O", "Zn", "O", "Zn", "O", "Zn", "O", "Zn", "O", "Zn", "O", "Zn", "O", "Zn", "O", "Zn", "O", "Zn", "O", "Zn", "O", "Zn", "O", "Zn", "O", "Zn", "O", "Zn", "O", "Zn", "O", "Zn", "O", "Zn", "O", "Zn", "O", "Zn", "O", "Zn", "O", "Zn", "O", "Zn", "O", "Zn", "O", "Zn", "O", "Zn", "O", "Zn", "O", "Zn", "Zn", "Zn", "Zn", "O", "O", "O", "O", "O", "Zn", "Zn", "O", "O", "O", "Zn", "Zn", "Zn", "O", "Zn", "Zn", "Zn", "O", "O", "O", "Zn", "O", "O", "O", "Zn", "O", "Zn", "Zn", "Sb", "Sb", "Sb", "Rh", "Rh", "Rh", "Rh", "Rh", "Rh", "Sb", "Sb", "Sb", "Sb", "Sb", "Sb", "Rh", "Rh", "Rh", "Rh", "Rh", "Rh", "Sb", "Sb", "Sb", "Sb", "Sb", "Sb", "Rh", "Rh", "Rh", "Rh", "Rh", "Rh"], "cartesian_positions_angstrom": [[-0.583, 0.421, -15.558], [-3.798, 2.2, -15.501], [-7.046, 3.964, -15.414], [-0.234, 4.438, -14.453], [-3.408, 6.233, -14.276], [-6.752, 7.873, -14.24], [0.371, 2.038, -13.85], [-2.941, 3.766, -13.654], [-5.865, 5.393, -13.618], [-4.476, 8.306, -13.058], [2.05, 4.797, -13.13], [-0.984, 6.339, -12.982], [-8.205, 5.577, -12.357], [-5.144, 3.331, -12.241], [-1.718, 2.038, -12.224], [-1.581, 5.256, -10.662], [-1.628, 3.154, -10.427], [1.565, 5.14, -10.353], [1.571, 3.269, -10.194], [-4.857, 3.52, -10.195], [-4.836, 8.322, -10.144], [-4.86, 5.505, -9.964], [-8.172, 5.032, -9.882], [-0.076, 5.85, -9.425], [-3.084, 5.873, -9.425], [0.015, 2.572, -9.36], [-3.242, 2.582, -9.374], [-6.564, 7.872, -9.364], [-3.191, 7.854, -9.275], [-0.123, 0.605, -9.253], [-6.54, 5.871, -9.194], [-0.021, 5.21, -7.553], [-3.233, 3.248, -7.535], [-3.171, 5.223, -7.508], [-0.038, 3.235, -7.486], [-6.487, 8.455, -7.426], [-3.206, 8.472, -7.418], [3.169, 5.197, -7.386], [-6.476, 5.221, -7.324], [-4.793, 5.85, -6.553], [-1.599, 5.862, -6.548], [1.544, 5.857, -6.526], [-8.136, 5.855, -6.511], [1.584, 2.616, -6.543], [-4.859, 7.836, -6.536], [-1.634, 2.603, -6.539], [-1.575, 7.834, -6.521], [-1.615, 5.231, -4.673], [-1.625, 3.252, -4.679], [1.611, 5.224, -4.66], [1.616, 3.247, -4.67], [-4.848, 5.235, -4.662], [-4.853, 3.256, -4.67], [-8.103, 5.221, -4.642], [-4.855, 8.47, -4.667], [-3.239, 2.62, -3.74], [0.0, 5.866, -3.74], [0.0, 2.62, -3.74], [0.0, 0.64, -3.74], [-3.239, 7.846, -3.74], [-3.239, 5.866, -3.74], [-6.478, 7.846, -3.74], [-6.478, 5.866, -3.74], [0.0, 5.233, -1.87], [0.0, 3.253, -1.87], [0.0, 0.008, -1.87], [-6.478, 8.479, -1.87], [-3.239, 5.233, -1.87], [-3.239, 3.253, -1.87], [-6.478, 5.233, -1.87], [-3.239, 8.479, -1.87], [-1.619, 2.62, -0.935], [1.619, 5.866, -0.935], [1.619, 2.62, -0.935], [-8.097, 5.866, -0.935], [-4.858, 2.62, -0.935], [-1.619, 5.866, -0.935], [-4.858, 7.846, -0.935], [-4.858, 5.866, -0.935], [1.619, 5.233, 0.935], [1.619, 3.253, 0.935], [-8.097, 5.233, 0.935], [-4.858, 8.479, 0.935], [-1.619, 5.233, 0.935], [-1.619, 3.253, 0.935], [-4.858, 5.233, 0.935], [-4.858, 3.253, 0.935], [0.0, 2.62, 1.87], [0.0, 0.64, 1.87], [-6.478, 7.846, 1.87], [-6.478, 5.866, 1.87], [-3.239, 2.62, 1.87], [0.0, 5.866, 1.87], [-3.239, 7.846, 1.87], [-3.239, 5.866, 1.87], [0.0, 0.008, 3.74], [-6.478, 8.479, 3.74], [-6.478, 5.233, 3.74], [-3.239, 8.479, 3.74], [0.0, 5.233, 3.74], [0.0, 3.253, 3.74], [-3.239, 5.233, 3.74], [-3.239, 3.253, 3.74], [1.618, 2.603, 4.65], [-8.098, 5.858, 4.665], [-4.85, 7.847, 4.666], [-4.851, 5.866, 4.658], [-1.629, 2.636, 4.679], [1.615, 5.882, 4.641], [-4.856, 2.623, 4.696], [-1.621, 5.864, 4.684], [1.59, 5.209, 6.476], [-4.813, 5.191, 6.499], [-1.628, 5.243, 6.553], [-8.084, 5.249, 6.55], [-4.784, 8.496, 6.525], [1.602, 3.234, 6.524], [-1.678, 3.262, 6.557], [-4.828, 3.215, 6.592], [-6.42, 5.898, 7.374], [-6.422, 7.873, 7.381], [-0.047, 2.596, 7.406], [-0.044, 0.629, 7.395], [0.012, 5.845, 7.476], [-3.246, 5.846, 7.518], [-3.23, 7.837, 7.552], [-3.232, 2.599, 7.598], [-6.304, 5.322, 9.229], [-6.47, 8.481, 9.236], [3.04, 5.252, 9.272], [0.12, 5.118, 9.288], [-3.262, 5.149, 9.346], [-0.048, 3.148, 9.309], [-3.13, 8.547, 9.384], [-3.219, 3.182, 9.53], [-8.073, 7.55, 9.918], [-8.102, 5.615, 9.929], [-1.562, 5.719, 10.162], [-4.804, 5.922, 10.294], [-4.84, 8.818, 10.398], [1.564, 5.857, 10.375], [-1.55, 2.562, 10.521], [-1.64, 7.878, 10.48], [-4.736, 6.614, 12.171], [-1.36, 5.322, 12.149], [1.869, 3.183, 12.27], [1.236, 5.649, 12.789], [-5.218, 9.044, 13.01], [-2.274, 7.517, 12.997], [-0.673, 3.2, 13.367], [-3.528, 4.884, 13.597], [-6.85, 6.629, 13.791], [0.3, 0.784, 14.073], [-3.079, 2.409, 14.175], [-6.222, 4.241, 14.406], [0.571, 4.662, 15.185], [-5.88, 8.25, 15.478], [-2.665, 6.449, 15.464], [-5.232, 5.791, 16.234], [1.116, 2.254, 16.092], [-2.007, 3.996, 16.106], [-3.612, 8.391, 16.929], [2.672, 4.914, 16.79], [-0.29, 6.562, 16.756], [-7.573, 5.602, 17.552], [-1.044, 2.114, 17.612], [-4.247, 3.786, 17.567], [-4.634, 6.786, 18.687], [1.784, 3.346, 18.632], [-1.403, 5.047, 18.608], [-5.349, 9.233, 19.338], [1.126, 5.777, 19.447], [-1.977, 7.476, 19.394], [-6.954, 6.604, 20.027], [-0.437, 3.147, 20.1], [-3.6, 4.892, 20.109]]}}], "notes_on_the_results": {"notes": ["at electron barriers under 0.37 eV the Fermi level is inside r²SCAN's own conduction band, whose electrons may hold the barrier up"]}, "run_times": ["structure search with the learned potential PET-MAD (176 atoms): 1,097 s on 16 vCPUs (AMD EPYC).", "r²SCAN relaxation in our DFT code (176 atoms): 177 s on 16 vCPUs (AMD EPYC).", "r²SCAN single point in our DFT code (176 atoms): 537 s on 16 vCPUs (AMD EPYC)."]}